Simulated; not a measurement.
{"formula": "BaZnSi", "space_group": "P-6m2", "property": "optical response and colour of a metal", "method": {"name": "r²SCAN", "program": "dft", "known_error": "In our tests on 21 metals, its reflectance near 633 nm missed the measured one by 4 percentage points in the median, but by 19 to 28 in copper, TiN and AuAl₂, and in an earlier test by 38 in VN."}, "notes": ["The spectrum is that of independent particles, without local fields or spin–orbit coupling. The free electrons' damping isn't calculated, but taken as 0.1 eV. The transitions between bands are smeared by 0.1 eV, and their lifetimes, which would smooth peaks and dips, are left out.", "A reflectance is a flat surface's at normal incidence, and the colour is that of its mirror reflection in daylight. They and ε are means over polarisations. The film is free-standing and has that mean ε, and the sunlight is AM1.5G. The sphere is far smaller than the wavelength, and a value for a range is a mean over photon energy. The dip is the lowest clear local minimum from 390 to 750 nm, and its place is only rough."], "caution": "Some of these results are doubtful; see the notes after them.", "values": {"unscreened_plasma_energy_of_free_electrons_eV": null, "polarisation_of_plasmon_and_onset": "none, as they are those of the mean ε", "lowest_plasmon_eV": null, "interband_onset_eV": null, "reflectance_percent": {"450 nm": 39, "550 nm": 32, "633 nm": 43, "650 nm": 45}, "permittivity_at_633_nm": {"ε1": 0.4, "ε2": 11}, "dip_in_reflectance": {"wavelength_nm": 560, "reflectance_percent": 32}, "interband_ε2": {"0.5 eV": 3.8, "0.75 eV": 0.22, "1 eV": 7.8, "1.25 eV": 33, "1.5 eV": 21, "2 eV": 9.4, "3 eV": 15, "5 eV": 7.5}, "colour_CIELAB": {"L*": 65, "a*": 9, "b*": -6, "C*": 11}, "sunlight_absorbed_by_an_opaque_piece_percent": 56, "daylight_through_a_10_nm_film_percent": 45, "width_of_hyperbolic_range_eV": 0.0, "absorption_of_a_small_sphere_in_water_um2_per_um3": {"400 to 700 nm": 13, "700 to 1350 nm": 4.6}, "mean_interband_ε2_from_800_to_2500_nm": 14}, "structure": {"cell": {"a": 4.337, "c": 4.923}, "sites": [["Ba", "1a", 0, 0, 0], ["Zn", "1d", "1/3", "2/3", 0.5], ["Si", "1f", "2/3", "1/3", 0.5]], "relaxed_in": "r²SCAN", "starting_structure": "a calculated one from the Alexandria database"}, "ground_state": {"method": "r²SCAN", "program": "dft", "energy_above_hull_meV_per_atom": 0, "magnetic_order": "none"}, "notes_on_the_results": {"notes": ["In this method it is a semimetal, whose few free carriers depend on how the Fermi level is smeared. Their plasma energy comes out about 1.4 eV (1.6 across c and 0.8 along c), which is too rough to count as a value, and the plasmon gets none either.", "Up to 8 eV, the mean ε₂ of the transitions between bands has local peaks of 33 at 1.3 eV and 15 at 3.0 eV. It is already over 1 at 0.3 eV, the lowest energy that is looked at, so no onset is given. But it falls under 1 higher up. Counting only energies below 5 eV, it stays there longest from 0.64 eV, and that stretch ends at 0.89 eV.", "At 633 nm, by axis, ε is −1.2 + 12i across c and 3.6 + 8.5i along c. Depending on the polarisation, it reflects 47% across c and 34% along c, a contrast of 13 points.", "Between 0.5 and 5 eV, a small sphere of it in water absorbs with its most prominent peak at 2.02 eV, where its cross-section for each volume is 18 μm² per μm³ and ε is 0.52 + 9.7i for the polarisation that absorbs most. By 5 eV that cross-section has risen further, to 69. The sphere's plasmon needs ε₁ near −3.5 and a small ε₂.", "From 3.14 eV to 4.76 eV, ε₁ is negative for one polarisation and positive for another, and that is the widest of several such stretches. But to count as hyperbolic it has to be larger in size than ε₂ in both, and no such range is 0.05 eV wide. Within that stretch it comes nearest at 4.20 eV, where ε is −4.4 + 7.9i across c and 6.4 + 10i along c."]}, "run_times": {"this_property": ["r²SCAN single point with independent-particle optics (3 atoms, 900 k-points, 42 bands, k·p interpolation between the k-points): 25 s on 4 vCPUs (AMD EPYC)."]}}